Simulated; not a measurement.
{"formula": "KCeFeS3", "space_group": "Cmcm", "property": "magnetic ground state among collinear orders", "method": {"name": "r²SCAN+rVV10", "program": "dft", "known_error": "On compounds of Ce, Yb and the actinides in our tests, it told rightly whether a magnet has a net moment or is an antiferromagnet in 29 of 41, and gave moments to 30 of 43 that have no magnetic order. Its competing phases and elements may have used any of our builds. Put on one zero, their energies agreed within 0.13 meV per atom in nine of ten, but about one magnetic run in fifty ended in another state."}, "notes": ["The moments are spins alone, and a site's is that within a sphere whose radius is about 0.4 of its atom's shortest bond.", "A label such as S1 counts that element's sites, in the structure's order.", "r²SCAN leaves the 4f electron of trivalent Ce at the Fermi level, which can make an insulator a metal. A partly filled 4f shell has several states in r²SCAN, and a calculation can end in one that is up to 0.1 eV per atom above the lowest.", "Plain r²SCAN's moments in the antiferromagnetic metals that we tested were about right where the measured ones are large, but 1 to 2 μB too high where those are about 2 μB or less. Plain r²SCAN also gives moments, small or large, to many metals that have no magnetic order.", "The moment on Ce is the spin alone, without the orbital moment, which opposes the spin and is usually larger.", "r²SCAN puts the magnetic metals Cr, Fe and Co too low in energy beside many of their compounds, so this crystal's energy above the hull may be too high."], "caution": "Some of these results are doubtful; see the notes after them.", "values": {"magnetic_order": "antiferromagnetic", "kind_of_order_is_decided_in_this_method": false, "net_moment_μB_per_formula_unit": 0.0, "site_moments_μB": {"Ce": [0.78, -0.78], "Fe": [3.21, -3.21], "S1": [0.1, -0.1], "S2": [0.08, -0.08]}, "list_of_orders": [{"order": "the ground state's order (spins opposed in none of the Fe–Fe pairs at 4.06 Å, all at 7.22 Å, none of the Ce–Ce pairs at 5.34 Å, all of the Ce–Fe pairs at 3.38 Å and none at 7.05 Å)", "energy_meV_per_magnetic_atom": -0.6}, {"order": "Ce opposed to Fe (spins opposed in none of the Fe–Fe pairs at 4.06 Å, none at 7.22 Å, none of the Ce–Ce pairs at 5.34 Å, all of the Ce–Fe pairs at 3.38 Å and all at 7.05 Å)", "energy_meV_per_magnetic_atom": 0}, {"order": "spins opposed in none of the Fe–Fe pairs at 4.06 Å, none at 7.22 Å, all of the Ce–Ce pairs at 5.34 Å, half of the Ce–Fe pairs at 3.38 Å and half at 7.05 Å", "energy_meV_per_magnetic_atom": 22}, {"order": "spins opposed in all of the Fe–Fe pairs at 4.06 Å, half at 7.22 Å, none of the Ce–Ce pairs at 5.34 Å, half of the Ce–Fe pairs at 3.38 Å and all at 7.05 Å", "energy_meV_per_magnetic_atom": 27}]}, "structure": {"cell": {"a": 4.061, "b": 13.863, "c": 10.676}, "sites": [["K", "4c", 0, 0.2563, 0.25], ["Ce", "4a", 0, 0, 0], ["Fe", "4c", 0, 0.5296, 0.25], ["S", "4c", 0, 0.9363, 0.25], ["S", "8f", 0, 0.3731, 0.5751]], "relaxed_in": "r²SCAN+rVV10", "starting_structure": "a calculated one from the Alexandria database"}, "ground_state": {"method": "r²SCAN+rVV10", "program": "dft", "energy_above_hull_meV_per_atom": 50}, "notes_on_the_results": {"notes": ["By their coarse meshes of k-points, the list's energies can be several meV off.", "The magnetic order is undecided, since the lowest states are too close to rank with confidence. One of them has a net moment of 3.0 μB per formula unit, and the values are for another. Fe spins are parallel out to 6.76 Å, and opposed in all of the Fe–Fe pairs at 7.22 Å and in none at 8.12 Å. Ce spins are parallel out to 6.71 Å, and opposed in all of the Ce–Ce pairs at 7.22 Å and in none at 8.12 Å. The spins form alternating (012) layers, 2.5 Å apart.", "This is the lowest state found from 12 collinear starts. The list's distances and energies, per Ce or Fe atom, are from rougher runs with fewer k-points, on the structure relaxed from parallel spins. With the full k-points, and relaxed only where that promised a gain, this state lies 0.6 meV per Ce or Fe atom below the state that parallel spins led to. Relaxing this order promised next to no gain, so its structure is the one to which the parallel start relaxed. Some spins of a parallel start turned over by themselves, so there is no relaxed parallel state to compare with. The list leaves out further states, from +27 up.", "The ground state's bands, in r²SCAN+rVV10, touch or overlap only slightly, and that functional can close a real gap."]}}